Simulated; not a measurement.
{"formula": "K2SO4", "space_group": "Pnma", "property": "the elastic constants, and the bulk, shear and Young's moduli, in HSE06", "method": {"name": "small strains in HSE06, starting from the crystal as relaxed in HSE06", "program": "dft", "run_in": "HSE06", "as_run": ["The DFT code strained the relaxed crystal in HSE06. Its stresses are corrected for a coarse k-mesh by runs of r²SCAN."], "in_general": "The crystal is relaxed in HSE06, with D3 dispersion if its ground state is in HSE06+D3 or has layers, chains or molecules, and strained slightly along each independent direction, in its magnetic order. Each cell's atoms are relaxed on a coarse k-mesh, and r²SCAN's change of stress on a fine one corrects for that, except in magnetic, correlated or nearly gapless insulators. The moduli are Hill's means at 0 K. The DFT code relaxes the crystal and each strained cell's atoms, and gives the stresses. Our own scripts combine them and fit the constants."}, "notes": ["The DFT code strained the relaxed crystal in HSE06. Its stresses are corrected for a coarse k-mesh by runs of r²SCAN."], "values": {"bulk_modulus_in_HSE06_in_GPa": 29, "shear_modulus_in_HSE06_in_GPa": 14, "Young's_modulus_in_HSE06_in_GPa": 36}, "structure": {"cell": {"a": 7.524, "b": 5.824, "c": 10.169}, "sites": [["K", "4c", 0.0059, 0.25, 0.203], ["K", "4c", 0.3262, 0.25, 0.9148], ["S", "4c", 0.2698, 0.25, 0.5811], ["O", "4c", 0.1985, 0.25, 0.445], ["O", "4c", 0.4651, 0.25, 0.5789], ["O", "8d", 0.2045, 0.0426, 0.6499]], "relaxed_in": "HSE06", "starting_structure": "a measured one from the Crystallography Open Database"}, "notes_on_the_results": {"notes": ["Elastic constants in GPa (atoms relaxed under strains of about 1%, x along a and y in the plane of a and b): C₁₁ = 51.9, C₁₂ = 19.2, C₁₃ = 17.9, C₂₂ = 47.3, C₂₃ = 18.3, C₃₃ = 49.2, C₄₄ = 7.6, C₅₅ = 17.1, C₆₆ = 17.6.", "A polycrystal, by Hill's mean: bulk modulus 28.8 GPa, shear modulus 14.0 GPa, Young's modulus 36.1 GPa, Poisson's ratio 0.29.", "Held at the hybrid's lattice and not its own, and with its atoms relaxed, r²SCAN gives a bulk modulus of 27.7 GPa and a shear modulus of 15.4 GPa."]}, "run_times": {"this_calculation": ["r²SCAN relaxation in a fixed cell for the elastic constants, 7 runs (28 atoms, 54 k-points): from 32 s to 77 s (both of those: 6 steps) on 16 vCPUs (AMD EPYC), summing to 5.5 min.", "HSE06 relaxation in a fixed cell for the elastic constants, 6 runs (28 atoms, 8 k-points): from 2.8 min (4 steps) to 5.7 min (9 steps) on 16 vCPUs (AMD EPYC), summing to 27 min.", "r²SCAN single point for the elastic constants, 6 runs (28 atoms, 8 k-points): 7 to 27 s each on 4 vCPUs, summing to 2.2 min.", "r²SCAN single point for the elastic constants, 6 runs (28 atoms, 54 k-points): 6 to 10 s each on 16 vCPUs (AMD EPYC), summing to 49 s.", "Together these used 8.9 vCPU-hours."]}}